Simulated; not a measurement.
{"formula": "CaCuF6", "space_group": "P-1", "property": "electronic permittivity and Born charges", "method": {"name": "HSE06 perturbation theory, with the ions held, on the structure from r²SCAN, in its magnetic order", "program": "dft", "known_error": "In our tests of HSE06 on 15 magnetic insulators, beside four in which it gave no value or didn't finish, the electronic permittivity was typically 6% from the measured one, and no crystal's mean error was much over 10%, except in two compounds of Eu, whose values were 20 and 51% too high."}, "notes": ["The indices and the reflectance, at normal incidence, hold well below the gap and above the vibrations, and the polarisability is by Clausius and Mossotti's relation. A single permittivity is a mean over directions, and the single index and the reflectance follow from the mean electronic permittivity. The principal indices are listed lowest first, and the birefringence is their spread.", "Tensors have x along a and y in the plane of a and b, and a Born tensor is that of the atom at its site's listed position, with a row for each direction of the field. An element's sites are numbered in the structure's order.", "The structure's stability wasn't tested in HSE06.", "The remaining notes are on the crystal's structure and ground state.", "r²SCAN can choose the wrong magnetic order, or give one to a crystal that really has none."], "caution": "Some of these results are doubtful; see the notes after them.", "values": {"electronic_permittivity": 3.25, "refractive_index": 1.8, "principal_refractive_indices": [1.703, 1.747, 1.952], "birefringence": 0.249, "reflectance_below_the_gap": 0.082, "electronic_polarisability_Å3_per_formula_unit": 10.3, "electronic_permittivity_tensor": [[3.07, 0.06, 0.13], [0.06, 3.16, 0.4], [0.13, 0.4, 3.53]], "born_charges_e": [{"site": "Ca", "mean": 2.89, "tensor": [[2.47, 0.18, -0.49], [0.06, 3.11, 0.31], [0.49, 0.13, 3.08]]}, {"site": "Cu", "mean": 2.23, "tensor": [[2.13, 0.1, -0.01], [0.11, 2.17, 0.02], [0.03, -0.05, 2.4]]}, {"site": "F1", "mean": -0.87, "tensor": [[-0.52, -0.33, 0.24], [-0.13, -1.14, 0.66], [0.15, 0.73, -0.96]]}, {"site": "F2", "mean": -0.57, "tensor": [[-0.71, 0.53, 0.35], [0.43, -0.62, -0.28], [0.13, -0.13, -0.36]]}, {"site": "F3", "mean": -1.12, "tensor": [[-1.07, -0.34, -0.34], [-0.39, -0.88, -0.54], [-0.54, -0.64, -1.42]]}]}, "structure": {"cell": {"a": 4.408, "b": 5.043, "c": 5.298, "alpha": 96.17, "beta": 113.47, "gamma": 105.85}, "sites": [["Ca", "1a", 0, 0, 0], ["Cu", "1g", 0, 0.5, 0.5], ["F", "2i", 0.1262, 0.6838, 0.2642], ["F", "2i", 0.2224, 0.2672, 0.4718], ["F", "2i", 0.3914, 0.7631, 0.83]], "relaxed_in": "r²SCAN", "starting_structure": "a calculated one from the Alexandria database"}, "ground_state": {"method": "r²SCAN", "program": "dft", "energy_above_hull_meV_per_atom": 60, "magnetic_order": "antiferromagnetic"}, "notes_on_the_results": {"notes": ["Where the gap without exact exchange is narrow or closed, as it is here, HSE06's electronic permittivity can be far off.", "The remaining notes are on the crystal's structure and ground state.", "The crystal's relaxation began in space group R-3 with 8 atoms in the primitive cell, and didn't keep that symmetry.", "Without a U, the gap in r²SCAN of a compound with moments on an open d shell can be several times too narrow."]}, "run_times": {"this_property": ["HSE06 single point (16 atoms, 48 k-points, spin-polarised): 51 s on 16 vCPUs (Intel Xeon).", "HSE06 DFPT permittivity and Born charges with their ground state (16 atoms, 48 k-points, further k-points of its own for the field's response, spin-polarised): 16 min on 32 vCPUs (Intel Xeon).", "Together these used 8.8 vCPU-hours."]}}